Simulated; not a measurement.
{"formula": "Fe1.75Ga0.25O3", "space_group": "R-3c", "property": "random alloy", "of": {"alloy": "(Fe1-xGax)2O3", "x": 0.125}, "method": {"name": "r²SCAN+U (U = 2.5 eV on Fe) on a special quasirandom cell of 60 atoms, at 0 K and without the entropy of mixing; the gap is HSE06's without spin–orbit coupling, from that cell's highest filled level to its lowest empty one", "program": "The DFT code, and icet 4.0 for the arrangement", "known_error": "In our tests on 44 magnetic insulators of 3d metals, HSE06 missed the measured gap, mostly an edge of absorption, by 0.7 eV on average, and was usually too wide."}, "notes": ["The gap is that of one small arrangement, whose outermost levels may lie on a few atoms, so it can differ in a larger cell.", "r²SCAN+U can choose the wrong magnetic order for an end member, or give one to a crystal that really has none.", "The cell holds only 3 Ga atoms, so it is a rough stand-in for a random alloy.", "The distances are means over each shared site's 6 nearest atoms.", "The formation energy is relative to Fe's fitted energy, α-Ga and O₂'s fitted energy."], "values": {"band_gap_eV": 3.4, "mixing_energy_meV_per_atom": 7.8, "interaction_parameter_eV_per_shared_site": 0.177, "formation_energy_eV_per_atom": -1.752, "net_spin_moment_μB_per_atom": null, "mean_sizes_of_spin_moments_in_atomic_spheres_μB": {"Fe": 3.89}, "density_g_per_cm3": 5.37, "volume_Å3_per_atom": 10.09, "volume_above_vegards_law_percent": 0.2, "mean_nearest_neighbour_distances_Å": {"Fe–O": 2.03, "Ga–O": 2.01}}, "structure": {"cell": {"a": 5.045, "c": 13.739}, "sites": [[{"Fe": 0.875, "Ga": 0.125}, "12c", 0, 0, 0.1449], ["O", "18e", 0.3051, 0, 0.25]], "relaxed_in": "r²SCAN+U", "starting_structure": "one between the relaxed Fe2O3 and Ga2O3, both begun in the structure of Fe2O3, which is a measured one from the Crystallography Open Database"}, "ground_state": {"method": "r²SCAN+U", "program": "dft", "energy_above_hull_meV_per_atom": 10}, "notes_on_the_results": {"notes": ["The cell's spins were started in the antiferromagnetic order that was found for Fe2O3. No other start was tried, so a lower state may exist, and a real alloy's spins may be disordered. The mixing energy is taken from each end member's own lowest state, which for Ga2O3 has no moments.", "The cell's net moment of 0.08 μB per atom doesn't count as a value, since it depends on how this one arrangement shares the atoms between the two directions of spin.", "The structure is the supercell's average, in Fe2O3's symmetry, and the atoms lie up to 0.04 Å from its sites. A learned potential took the relaxation's first steps, and DFT finished it."]}, "run_times": {"this_property": ["r²SCAN+U single point, 18 runs: from 4 s (10 atoms, 108 k-points, spin-polarised, light settings) to 15 s (10 atoms, 432 k-points, spin-polarised) on 4 vCPUs, summing to 2.4 min.", "r²SCAN+U relaxation (10 atoms, 108 k-points, spin-polarised, 5 steps): 8 s on 4 vCPUs (Intel Xeon 6975P-C).", "r²SCAN+U relaxation (10 atoms, 108 k-points, spin-polarised, 6 steps): 4 s on 16 vCPUs (AMD EPYC 9R45).", "r²SCAN+U single point with band energies, 3 runs (10 atoms, 432 k-points, spin-polarised): from 12 s (bands at 61 k-points) to 25 s (bands at 94 k-points) on 4 vCPUs, summing to 59 s.", "The learned potential PET-MAD, first guess at the structure, which DFT may not use (10 atoms): 11 s on 4 vCPUs (AMD EPYC).", "r²SCAN single point, 2 runs (10 atoms): 6 s (98 k-points, spin-polarised) and 7 s (432 k-points) on 4 vCPUs (AMD EPYC).", "r²SCAN relaxation (10 atoms, 98 k-points, 5 steps): 6 s on 4 vCPUs (AMD EPYC).", "r²SCAN single point with band energies, 2 runs (10 atoms, 432 k-points): 9 s (bands at 24 k-points) and 13 s (bands at 91 k-points) on 4 vCPUs (AMD EPYC).", "The learned potential PET-OMat, relaxations of the shaken end members, with the choice of their supercell (60 atoms): 22 s on 4 vCPUs (AMD EPYC).", "icet and the learned potential PET-OMat, search for a special quasirandom structure, and its relaxation to start DFT from (60 atoms): 23 s on 4 vCPUs (AMD EPYC).", "r²SCAN+U relaxation (60 atoms, 3×3×3 k-mesh, spin-polarised, 5 steps): 2.1 min on 16 vCPUs (AMD EPYC).", "r²SCAN+U single point (60 atoms, 80 k-points, spin-polarised): 3.1 min on 16 vCPUs (Intel Xeon).", "r²SCAN+U single point with band energies, 3 runs (60 atoms, 80 k-points, spin-polarised): from 5.7 min (bands at 98 k-points) to 6.0 min (bands at 60 k-points) on 16 vCPUs (AMD EPYC), summing to 18 min.", "HSE06 single point with band energies (60 atoms, 12 k-points, bands at 5 k-points, spin-polarised): 3.4 min on 32 vCPUs (AMD EPYC).", "Together these used 8.2 vCPU-hours.", "Its runs, timed or not, include those on its pure end members."]}}